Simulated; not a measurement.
{"formula": "Ta8Ir", "space_group": "I4/mmm", "property": "orbital make-up of the electronic states", "method": {"name": "r²SCAN, with Löwdin's projections of the states", "program": "our DFT code", "known_error": "In our tests on 61 crystals, our DFT code and VASP agreed within 0.05 eV on a centre and 1 point on a share nine times in ten, but another choice of orbitals often changes a share by 10 to 60% of itself, and typically moves a centre by 0.1 eV, or by 0.3 for an early metal's d and 0.7 for a metal's p."}, "notes": ["Our DFT code projects the states on free atoms' orbitals, made orthogonal by Löwdin's method, and our own script averages over energy, so counts and shares are approximate.", "A shell's centre is the mean energy of the middle 80% of its filled states, over all its element's atoms, and its marks are the means around their 10% and 90% points. Its count includes its share of the bonds, so a formally empty shell has one too.", "Energies are from the Fermi level, and states are counted down to −12 eV, or −17 for Ta 5d. A shell may have gaps between its marks, so its centre is a mean and needn't be a level. Weight in a distant band can pull a mark far out, and the centre too.", "Densities of states are of both spins, and are converged to about 5%, except beside narrow peaks and in dips. Those at the Fermi level are averaged over about 0.1 eV, so beside a steep edge they take in its tail.", "The rest of the states lies in shells that aren't named, such as most elements' outer s, or in no orbital, as between the atoms. Most metals' empty p shells aren't projected on, so their neighbours' counts and shares take in part of that weight.", "These states are calculated without spin–orbit coupling, which would split Ir 5d and Ta 5d."], "structure": {"cell": {"a": 9.728, "c": 3.323}, "sites": [["Ta", "8h", 0.3354, 0.3354, 0], ["Ta", "8i", 0.3326, 0, 0], ["Ir", "2a", 0, 0, 0]], "relaxed_in": "r²SCAN", "starting_structure": "a calculated one from the Alexandria database"}, "values": {"filled_shells": {"Ta 5d": {"electrons_per_atom": 4.0, "centre_eV": -1.95, "lower_mark_eV": -4.3, "upper_mark_eV": -0.4}, "Ir 5d": {"electrons_per_atom": 7.8, "centre_eV": -3.54, "lower_mark_eV": -4.9, "upper_mark_eV": -1.4}}, "states_at_the_fermi_level_per_eV_per_atom": 0.86, "mean_states_per_eV_per_atom_in_ranges_from_the_fermi_level": {"−1.5 to 0 eV": 1.25, "−0.3 to 0 eV": 1.03, "0 to 0.3 eV": 0.74, "0 to 1.5 eV": 0.61}, "shares_at_the_fermi_level_percent": {"Ta 5d": 80, "Ir 5d": 5, "the rest": 15}, "states_at_the_fermi_level_per_eV_per_atom_of_its_element": {"Ta 5d": 0.77, "Ir 5d": 0.4}}, "ground_state": {"method": "r²SCAN", "program": "our DFT code", "energy_above_hull_meV_per_atom": 30, "magnetic_order": "none"}, "notes_on_the_results": {"notes": ["Within 1.5 eV of the Fermi level the density of states, per eV and atom and averaged over about 0.1 eV, is highest (1.53) at the lower end of that range. Within 1.5 eV of the Fermi level it is lowest (0.38) at +0.60 eV."]}, "run_times": {"this_property": ["Our DFT code, r²SCAN single point with density of states (9 atoms, 11×11×11 k-mesh, 21×21×21 k-mesh for the density of states): 42 s on 16 vCPUs (AMD EPYC)."]}}